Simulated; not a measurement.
{"formula": "Ti5Sn3B", "space_group": "P6_3/mcm", "property": "relaxed structure and formation energy", "method": {"name": "r²SCAN", "program": "dft", "known_error": "On alloys and other crystals with few anions or none in our tests, it missed measured formation enthalpies by 0.05 eV per atom and volumes by 1.5% on average. Its competing phases and elements may have used any of our builds. Put on one zero, their energies agreed within 0.13 meV per atom in nine of ten, but about one magnetic run in fifty ended in another state."}, "notes": ["A learned potential took the relaxation's first steps, and DFT finished it. No distortion of lower symmetry was looked for, except any that an order of spins or orbitals brings, so the crystal may be unstable against one.", "The values with spin–orbit coupling rest on a further run, with no atom moved. All the others leave it out.", "The hull is built from a list of measured and predicted phases of these elements, in the same method. Most of those were relaxed by a learned potential and then loosely by DFT, which in a few left the potential's cell as it was.", "In our tests the cohesive energies of 22 transition metals missed by 0.4 eV per atom on average, and a compound carries its elements' errors in proportion.", "The states at the Fermi level are averaged over about 0.1 eV.", "A label such as Ti1 counts that element's sites, in the structure's order.", "Our list of phases has no other structure of this formula, so none was compared.", "r²SCAN puts grey tin, the reference for Sn, about 0.1 eV per atom too far below white tin, the metal (against the real difference in Mehl et al., arXiv:2010.07168). So a metal's formation energy can be about 0.1 eV too high for each Sn atom, as our fit to measured intermetallics also finds, with a wide scatter. That changes its energy above the hull only where elemental Sn is a competing phase."], "values": {"formation_energy_eV_per_atom": -0.54, "energy_above_hull_meV_per_atom": 0, "cohesive_energy_eV_per_atom": 4.92, "band_gap_eV": 0.0, "states_at_fermi_level_per_eV_per_atom": 0.73, "unenhanced_sommerfeld_coefficient_mJ_per_K2_per_mol_of_atoms": 1.73, "density_g_per_cm3": 6.55, "volume_Å3_per_atom": 17.08, "magnetic_order": "none", "formation_energy_with_spin_orbit_eV_per_atom": -0.54, "band_gap_with_spin_orbit_eV": 0.0, "states_at_fermi_level_with_spin_orbit_per_eV_per_atom": 0.73, "dimensions_of_bonding": 3, "is_polar": false, "nearest_neighbours_Å": {"Ti–B": 2.27, "Ti–Ti": 2.71, "Ti–Sn": 2.8}, "neighbours": {"Ti1": "8 Ti (2 at 2.71 and 6 at 3.50 Å) and 6 Sn at 2.82 Å", "Ti2": "2 B at 2.27 Å (73° apart), 5 Sn (2 at 2.80 and 3 at 3.05 Å) and 10 Ti (2 at 3.15, 4 at 3.27 and 4 at 3.50 Å)", "Sn": "9 Ti (2 at 2.80, 4 at 2.82 and 3 at 3.05 Å) and 2 Sn at 3.17 Å", "B": "6 Ti at 2.27 Å [BTi₆ octahedron]"}, "lowest_mixture_of_other_formulas": [{"formula": "Ti10Sn6B", "space_group": "P-31m", "share_of_atoms": 0.739, "formation_energy_eV_per_atom": -0.477, "structure_is_by_analogy": true}, {"formula": "Ti6Sn5", "space_group": "P6_3/mmc", "share_of_atoms": 0.159, "formation_energy_eV_per_atom": -0.397, "structure_is_from": "the Materials Project"}, {"formula": "TiB2", "space_group": "P6/mmm", "share_of_atoms": 0.101, "formation_energy_eV_per_atom": -1.115, "structure_is_from": "the Materials Project"}], "energy_above_that_mixture_meV_per_atom": -10}, "structure": {"cell": {"a": 8.088, "c": 5.425}, "sites": [["Ti", "4d", "1/3", "2/3", 0], ["Ti", "6g", 0.2251, 0, 0.25], ["Sn", "6g", 0.6019, 0, 0.25], ["B", "2b", 0, 0, 0]], "relaxed_in": "r²SCAN", "before_relaxation": {"source": "a guess, made by putting other elements into another crystal's structure, and relaxing or resizing it with learned potentials", "space_group": "P6_3/mcm", "cell": {"a": 8.128, "c": 5.419}, "sites": [["Ti", "4d", "1/3", "2/3", 0], ["Ti", "6g", 0.2255, 0, 0.25], ["Sn", "6g", 0.6004, 0, 0.25], ["B", "2b", 0, 0, 0]]}}, "notes_on_the_results": {"notes": ["The formation energy is relative to ω-Ti (lower in r²SCAN than its usual form), grey Sn and α-rhombohedral B.", "The relaxed crystal is itself among the listed phases, one built by analogy with a form of Zr₅Sn₃B.", "No lower state came from starting with parallel or opposed spins. The first, coarse run had moments, which died in the relaxation."]}, "run_times": {"relaxation_and_ground_state": ["The learned potential PET-MAD, first guess at the structure, which DFT may not use (18 atoms): 10 s on 4 vCPUs (Intel Xeon).", "r²SCAN single point, 5 runs (18 atoms): from 12 s (175 k-points, light settings) to 29 s (45 k-points, spin-polarised) on 4 vCPUs (AMD EPYC), summing to 94 s.", "r²SCAN single point, 8 runs (spin-polarised, light settings): from 11 s (18 atoms, 175 k-points) to 36 s (36 atoms, 126 k-points) on 16 vCPUs (AMD EPYC), summing to 2.4 min.", "r²SCAN relaxation, 2 runs (18 atoms, 175 k-points, spin-polarised, 5 steps): 21 to 23 s each on 16 vCPUs (AMD EPYC).", "r²SCAN single point with band energies (18 atoms, 200 k-points, bands at 78 k-points): 23 s on 16 vCPUs (AMD EPYC).", "r²SCAN single point with density of states (18 atoms, 96 k-points, 768-point k-mesh for the density of states): 10 s on 16 vCPUs (AMD EPYC).", "r²SCAN+SOC single point with density of states (18 atoms, 96 k-points, 768-point k-mesh for the density of states): 42 s on 16 vCPUs (AMD EPYC).", "Together these used 77 vCPU-minutes."]}}